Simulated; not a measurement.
{"formula": "Ca5Ga5Sn", "space_group": "P-6m2", "property": "plasma frequency and Fermi velocity", "method": {"name": "r²SCAN", "program": "The DFT code and BoltzTraP2 26.3.1", "known_error": "In our tests on 28 metals, its plasma frequencies missed the measured ones by 13% in the median and were mostly too high, most of all in the magnets Fe and FeSn, at 1.7 and 2.6 times the measured."}, "notes": ["BoltzTraP2 interpolated the bands from 427 irreducible k-points. The sums over the Fermi surface are at 300 K, without spin–orbit coupling. The plasma frequency is Drude's, unscreened. All electrons are taken to have one mean free path λ, which isn't calculated. Correlations that make electrons heavier are left out."], "values": {"plasma_frequency_eV": 2.66, "rms_fermi_velocity_1e5_m_per_s": 4.29, "resistivity_times_mean_free_path_1e-16_ohm_m2": 31.6, "lowest_plasma_frequency_eV": 2.44, "highest_plasma_frequency_eV": 2.76, "resistivity_times_mean_free_path_along_best_axis_1e-16_ohm_m2": 28.8, "resistivity_times_mean_free_path_along_worst_axis_1e-16_ohm_m2": 39.1}, "structure": {"cell": {"a": 5.503, "c": 10.09}, "sites": [["Ca", "1a", 0, 0, 0], ["Ca", "2h", "1/3", "2/3", 0.329], ["Ca", "2i", "2/3", "1/3", 0.1947], ["Ga", "2g", 0, 0, 0.2973], ["Ga", "3k", 0.8262, 0.1738, 0.5], ["Sn", "1c", "1/3", "2/3", 0]], "relaxed_in": "r²SCAN", "starting_structure": "a calculated one from the Alexandria database"}, "ground_state": {"method": "r²SCAN", "program": "dft", "energy_above_hull_meV_per_atom": 56, "magnetic_order": "none"}, "notes_on_the_results": {"notes": ["The plasma frequency is 2.76 eV in the ab plane and 2.44 along c, with a root mean square of 2.66. On their own k-mesh, these sums have 0.35 states per eV and atom at the Fermi level.", "The resistivity times λ is 28.8 × 10⁻¹⁶ Ω m² in the ab plane and 39.1 along c, with a harmonic mean of 31.6."]}, "run_times": {"this_property": ["r²SCAN single point with band energies (11 atoms, 196 k-points, bands at 36 k-points): 26 s on 4 vCPUs (AMD EPYC).", "r²SCAN single point with band energies, 6 runs (11 atoms, 196 k-points): from 12 s (bands at 76 k-points) to 55 s (bands at 427 k-points) on 16 vCPUs, summing to 2.5 min.", "BoltzTraP2, band interpolation and Boltzmann transport, 4 runs (11 atoms, 5 bands): from 4 s (36 irreducible k-points) to 6 s (427 irreducible k-points) on 4 vCPUs (AMD EPYC), summing to 18 s.", "Together these used 43 vCPU-minutes."]}}